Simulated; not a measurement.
{"formula": "Sn2P2Se6", "space_group": "P2_1/c", "property": "doping limits", "method": {"name": "r²SCAN+rVV10 supercells of the charged native defects, at one k-point, corrected for their size, and set against HSE06's band edges", "program": "VASP 6.6.1, with our DFT code for the band edges and the permittivity, and pydefect 0.10.1 for the correction", "known_error": "Where two crystals' limits differed by 0.75 eV or more, the one with the lower value had reached the higher measured carrier density in 26 of 26 p-type pairs, mostly against three oxides, and 36 of 47 n-type ones, and in wide gaps the limits can be too hopeful by 0.7 eV or more."}, "notes": ["The limits are from vacancies of Sn, P and Se; the vacancy of a whole P₂Se₆ group; interstitial Sn, P and Se; the antisites Sn on P, Sn on Se, P on Sn, P on Se, Se on Sn and Se on P. Net charges are in brackets, with any spin. The elements' usual charges are no guide here, so each is taken with its electrons paired at growing charges of both signs, up to one that is too great for it, and beyond 4 only as far as its ions' full charges lead. Unpaired electrons are tried where one of those states has a level for them. A listed state needn't be the defect's stable one anywhere in the gap, and at a high charge may include carriers that the host traps beside it. A defect that rebuilds its bonds in a way that wasn't calculated may cost less, which would make a limit too hopeful. No group was calculated as an interstitial. The supercell has 60 atoms, and its images lie 10.3 Å apart. There, at one mean-value k-point, away from Γ, VASP relaxed 264 defect structures with PBEsol, and then, with r²SCAN+rVV10, each defect's best at each charge that it held. A relaxation stops, often at its first step in the second functional, once it is predicted to gain under 4 meV more in the first or 8 meV in the second, and that gain is counted. One that runs out of steps may have up to 50 meV left. The size correction (after Kumagai and Oba) uses a static permittivity of 29 to 60 by axis.", "A limit is the Fermi level at which the first of these native defects costs nothing, and says nothing of whether a dopant dissolves or is shallow.", "The remaining notes are on the crystal's structure and ground state.", "The gap in r²SCAN+rVV10 is typically 20 to 30% too narrow, by our tests."], "caution": "Some of these results are doubtful; see the notes after them.", "structure": {"cell": {"a": 6.852, "b": 7.673, "c": 11.909, "beta": 124.36}, "sites": [["Sn", "4e", 0.2482, 0.128, 0.2891], ["P", "4e", 0.1224, 0.6062, 0.0673], ["Se", "4e", 0.1048, 0.1881, 0.9412], ["Se", "4e", 0.2912, 0.6985, 0.9646], ["Se", "4e", 0.3783, 0.0065, 0.7669]], "relaxed_in": "r²SCAN+rVV10", "starting_structure": "a measured one from the Crystallography Open Database"}, "values": {"host_band_gap_eV": 1.71, "p_type_limit_above_valence_band_eV": null, "n_type_limit_below_conduction_band_eV": null, "growth_for_these_limits": "the only one that competing phases leave"}, "ground_state": {"method": "r²SCAN+rVV10", "program": "our DFT code", "energy_above_hull_meV_per_atom": 12, "magnetic_order": "none"}, "notes_on_the_results": {"notes": ["Aligned by the mean electrostatic potential, HSE06's valence-band top lies 0.19 eV below r²SCAN+rVV10's, and its conduction-band bottom 0.17 eV above r²SCAN+rVV10's, whose gap is 1.35 eV with the supercell's settings. These values leave out spin–orbit coupling, which narrows the ground state's gap by 0.03 eV. The chemical potentials are bounded by the crystal's competing phases, calculated in our DFT code with r²SCAN+rVV10 at 0 K. Any lower form of its own formula is ignored. These energies put the crystal 12 meV per atom above its competing phases of other formulas, which is within the functional's error, so it is taken as level with them, which narrows the chemical potentials' range or fixes them.", "p-type limit: not settled, since the whole cell rearranged around one form of interstitial P (5+), which might pin first. The structures that did settle put it at 0.05 eV or more, counted from the valence-band top into the gap. With the Fermi level at that value, interstitial Sn (4+) costs nothing. This is with chemical potentials, counted from the elements at 0 K, of −0.94 eV for Sn, 0.00 eV for P and −0.20 eV for Se, in equilibrium with elemental P, solid SnSe₂ from the Materials Project and solid SnP₂Se₆ (structure by analogy). The limit depends on how stable solid SnP₂Se₆ really is, for which only a predicted structure was used.", "In that growth, with the Fermi level at the valence-band top, the formation energies, in the order in which the donors would pin it, are −0.19 eV for interstitial Sn (4+), −0.01 eV for interstitial Sn (3+, spin 1/2), 0.11 eV for Sn on Se (2+), 0.16 eV for interstitial P (3+), 0.19 eV for interstitial Sn (2+), 0.43 eV for interstitial P (4+, spin 1/2), 0.26 eV for the Se vacancy (2+), 0.42 eV for Sn on Se (3+, spin 1/2), 0.62 eV for Sn on Se (4+), 0.93 eV for interstitial P (5+), 0.77 eV for interstitial Se (4+), 0.58 eV for interstitial Se (3+, spin 1/2), 1.10 eV for P on Se (5+), 1.16 eV for the P₂Se₆ vacancy (5+, spin 1/2), 0.93 eV for the P₂Se₆ vacancy (4+), 0.94 eV for P on Se (4+, spin 1/2), 0.77 eV for P on Se (3+), 1.63 eV for P on Se (6+, spin 1/2), 0.55 eV for interstitial Se (2+), 0.34 eV for P on Sn (+), 1.11 eV for Sn on P (3+), 1.20 eV for the P vacancy (3+), 1.08 eV for the P vacancy (2+, spin 1/2), 1.10 eV for P on Se (2+, spin 1/2), 1.11 eV for interstitial P (2+, spin 1/2), 1.17 eV for Se on Sn (2+), 1.84 eV for Se on P (3+), 1.25 eV for Sn on P (2+, spin 1/2), 0.80 eV for the P vacancy (+), 1.71 eV for Se on P (2+, spin 1/2), 2.68 eV for the P₂Se₆ vacancy (3+, spin 1/2), 1.08 eV for P on Se (+), 1.12 eV for the Se vacancy (+, spin 1/2), 1.26 eV for Se on Sn (+, spin 1/2), 1.28 eV for interstitial Se (+, spin 1/2), 1.29 eV for interstitial P (+), 1.66 eV for Se on P (+), 1.79 eV for Sn on P (+), 1.89 eV for Sn on Se (+, spin 1/2) and 4.03 eV for the P₂Se₆ vacancy (2+, spin 1). Where a defect costs more at a greater charge, by these energies it never takes that charge with the Fermi level in the gap. For the P₂Se₆ vacancy (+) there is only a rough estimate from PBEsol, by which it would pin the Fermi level later. Interstitial Sn (4+) has 5 Se at 2.64 to 2.88 Å, 1 Sn at 3.04 Å and 1 P at 3.12 Å, and 2 Sn atoms have moved 0.7 to 0.8 Å away from it.", "n-type limit: not settled, since the whole cell rearranged around the Sn vacancy (4−), which might pin first. The structures that did settle put it at 0.82 eV or more, counted from the conduction-band bottom into the gap. With the Fermi level at that value, the Sn vacancy (2−) costs nothing. This is in the same growth. The limit depends on how stable solid SnP₂Se₆ really is, for which only a predicted structure was used.", "In that growth, with the Fermi level at the conduction-band bottom, the formation energies, in the order in which the acceptors would pin it, are −1.63 eV for the Sn vacancy (2−), −2.03 eV for the P vacancy (5−), −1.20 eV for the P vacancy (4−, spin 1/2), −0.20 eV for P on Se (−), −0.59 eV for the P vacancy (3−), −0.47 eV for Sn on P (3−), −0.72 eV for Se on P (5−), −0.38 eV for the Se vacancy (4−), −0.24 eV for Se on P (4−, spin 1/2), −0.39 eV for Se on P (7−), −0.12 eV for P on Se (3−), −0.08 eV for interstitial Se (4−), 0.01 eV for the Se vacancy (2−), 0.26 eV for Se on Sn (3−, spin 1/2), 0.43 eV for Sn on Se (4−), 0.12 eV for Sn on P (−), 0.38 eV for Se on P (3−), 0.31 eV for P on Se (2−, spin 1/2), 0.32 eV for the P vacancy (2−, spin 1/2), 0.35 eV for Se on Sn (2−), 0.36 eV for Sn on P (2−, spin 1/2), 0.57 eV for interstitial Se (3−, spin 1/2), 0.77 eV for interstitial P (4−, spin 1/2), 0.86 eV for interstitial P (3−), 0.59 eV for P on Sn (2−, spin 1/2), 1.09 eV for P on Sn (3−), 0.74 eV for Sn on Se (2−), 0.92 eV for interstitial Se (2−), 1.12 eV for Se on P (2−, spin 1/2), 0.59 eV for Se on Sn (−, spin 1/2), 1.91 eV for interstitial Sn (3−, spin 1/2), 0.69 eV for the P vacancy (−), 1.49 eV for interstitial P (2−, spin 1/2), 0.75 eV for P on Sn (−), 0.88 eV for interstitial P (−), 1.96 eV for interstitial Sn (2−), 1.06 eV for the Se vacancy (−, spin 1/2), 1.49 eV for Se on P (−), 1.53 eV for Sn on Se (−, spin 1/2), 1.61 eV for interstitial Se (−, spin 1/2) and 2.53 eV for interstitial Sn (−, spin 1/2). Where a defect costs more at a greater charge, by these energies it never takes that charge with the Fermi level in the gap. For a lower form of the Se vacancy (4−), the P₂Se₆ vacancy (2−), the P₂Se₆ vacancy (4−), interstitial Sn (4−), Sn on Se (3−), a lower form of P on Sn (3−), Se on Sn (4−), Se on Sn (6−) and a lower form of Se on P (7−) there is only a rough estimate from PBEsol, by which each would pin the Fermi level later. Around the Sn vacancy (2−), its 7 nearest Se (at first 2.87 to 3.46 Å away) move by up to 0.2 Å outwards and 0.1 Å inwards, and one Se and one Sn have formed a bond of 2.93 Å.", "The Sn vacancy (2+), the Se vacancy (4+), the Se vacancy (3+), Sn on Se (6+), Sn on Se (5+), P on Sn (3+), P on Sn (2+), P on Se (7+) and Se on Sn (4+) are left out, since each doesn't hold that charge here, and takes electrons from the valence band or from distant atoms. The Se vacancy (3−) and Se on P (6−) are left out, since each doesn't hold that charge here, and gives electrons to the conduction band or to distant atoms. Whether a defect holds a charge was tested only in PBEsol or r²SCAN, so a state that is left out might be held with the Fermi level between r²SCAN's band edge and HSE06's. A hole or an electron in a wide orbital that is made of a band's own states is taken to move with that band's edge from r²SCAN to HSE06. The formation energies above include that change, which is 0.38 eV for the P vacancy (3+), 0.19 eV for the P vacancy (2+, spin 1/2), 0.17 eV for the P₂Se₆ vacancy (3+, spin 1/2), 0.19 eV for the P₂Se₆ vacancy (5+, spin 1/2), 0.19 eV for interstitial P (4+, spin 1/2), 0.38 eV for Sn on P (+), 0.38 eV for Sn on Se (4+), 0.17 eV for Sn on Se (+, spin 1/2), 0.19 eV for Sn on Se (3+, spin 1/2), 0.38 eV for P on Se (5+), 0.19 eV for P on Se (4+, spin 1/2), 0.57 eV for P on Se (6+, spin 1/2), 0.38 eV for Se on P (3+), 0.19 eV for Se on P (2+, spin 1/2) and 0.34 eV for P on Sn (3−).", "Another form of this crystal is 2 meV per atom lower, so this one may be unstable to a distortion that this supercell can't hold."]}, "run_times": {"this_property": ["Our DFT code, r²SCAN single point (20 atoms, 24 k-points): 20 s on 4 vCPUs (AMD EPYC).", "Our DFT code, r²SCAN single point (20 atoms, 72 k-points): 13 s on 16 vCPUs (AMD EPYC).", "Our DFT code, r²SCAN single point with band energies, 3 runs (20 atoms, 24 k-points): from 14 s (bands at 44 k-points) to 22 s (bands at 71 k-points) on 16 vCPUs (AMD EPYC), summing to 52 s.", "Our DFT code, HSE06 single point with band energies (20 atoms, 36 k-points, bands at 6 k-points): 5.8 min on 32 vCPUs (AMD EPYC).", "Our DFT code, r²SCAN single point with band energies (20 atoms, 36 k-points, bands at 4 k-points): 24 s on 4 vCPUs (AMD EPYC).", "Our DFT code, r²SCAN DFPT Γ-point phonons, permittivity and Born charges with their ground state (20 atoms, 36 k-points, further k-points of its own for the field's response): 3.4 min on 16 vCPUs (AMD EPYC).", "Our DFT code, r²SCAN DFPT Γ-point phonons with their ground state (20 atoms, 120 k-points): 3.2 min on 16 vCPUs (AMD EPYC).", "pydefect, finite-size charge corrections, 349 runs: 2 to 4 s each on 4 vCPUs, summing to 13 min.", "Its runs, timed or not, include those on the perfect crystal, and any on an element, but not those behind its hull of competing phases."]}}